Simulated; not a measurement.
{"reaction": "Ti(OMe)4(thf) → Ti(OMe)4 + THF", "what": "Loss of thf from tetramethoxo(tetrahydrofuran)titanium as a neutral molecule, in the gas", "ligands": {"OMe": "methoxo", "thf": "tetrahydrofuran"}, "about": "Each species is calculated as one uncharged molecule in vacuum, in its lowest form found, whatever its form in a real solid, liquid or vapour. Molecules are chosen to fill series, and some have never been made.", "series": ["Loss of thf from M(OMe)4(thf) as a neutral molecule, in the gas", "Loss of L from Ti(OMe)4L as a neutral molecule, in the gas", "Loss of thf from Ti(thf)Z4 as a neutral molecule, in the gas"], "method": {"program": "The DFT code, in Gaussian basis sets, with all electrons and scalar relativity (X2C).", "structures": "Shapes, conformers and spins were searched with the learned potential OrbMol-v2. The lowest few of each spin were then relaxed in PBE0-D3(BJ), which also gave the harmonic vibrations. That used x2c-TZVPPall on C and H, and the energies' basis on other atoms.", "energies": "Single points on those structures, each with a search for lower electronic states, in x2c-TZVPPall (quadruple zeta from K on) with added diffuse functions, and with no counterpoise correction. Open shells are unrestricted, and so is a singlet where that lowers it. Each species has the spin that is lowest in ωB97M-V, which is the main method. ωB97M(2) is a double hybrid.", "CCSD(T)": "On restricted Hartree–Fock orbitals, in x2c-TZVPPall, plus MP2's change on going to x2c-QZVPPall with added diffuse functions. Hf to Hg instead have cc-pwCVTZ-PP and cc-pwCVQZ-PP, with core potentials. The valence is correlated, with any shells just under it, and the rest is frozen. It isn't extrapolated to a complete basis.", "thermal_terms": "An ideal gas at 1 bar, of rigid rotors with PBE0-D3(BJ)'s unscaled harmonic vibrations. The entropy of modes under about 100 cm⁻¹ is damped by Grimme's formula. Only one conformer counts, so entropies and free energies of floppy molecules are rough. All the methods share these terms, and the spin–orbit shift.", "charges_and_bond_orders": "Intrinsic charges and spin populations come from the DFT code's own form of intrinsic atomic orbitals, and bond orders are Wiberg–Mayer indices in similar orbitals.", "spin_orbit_coupling": "Only degenerate radicals' first-order lowering is counted, from their PBE0 orbitals, or for a free atom from the DFT code's built-in PBE atom."}, "check_against_measurements": "This reaction counts as unchecked, as the check had too few cases like it. On 25 measured binding enthalpies of neutral ligands (mostly CO on transition metals, and amines and ethers on group 13), ωB97M-V is off by a mean of 13 kJ/mol (12%), and misses the marks that were set beforehand.", "check_of_the_search": "Of 139 random reactions that were searched again, with 2.5 times the effort and other random starts, 0 of 263 species and 2 of 32 saddles came out over 4 kJ/mol lower. The largest fall in a barrier was 41 kJ/mol (13%). The reaction enthalpies moved by a mean of 0.1 kJ/mol (0.04%). That leaves out 1 whose repeat hadn't ended.", "products_less_reactants": {"enthalpy_at_298_K_kJ_per_mol": {"ωB97M-V": 45.0, "PBE0-D3(BJ)": 34.8, "r²SCAN-D4": 42.2, "ωB97M(2)": 46.2, "CCSD(T)": 52.8}, "agreement": "The 5 values agree on its sign. They span 18 kJ/mol, or 40% of ωB97M-V's.", "its_parts_kJ_per_mol": {"ωB97M-V electronic energy": 51.3, "spin–orbit shift": 0.0, "PBE0-D3(BJ) zero-point energy": -7.4, "heating to 298 K": 1.1}, "PBE0-D3(BJ)_entropy_at_298_K_J_per_mol_K": 188, "ωB97M-V_Gibbs_energy_at_1_bar_kJ_per_mol": {"298 K": -11, "500 K": -48, "700 K": -83}, "D3(BJ)_dispersion's_part_of_PBE0's_value_kJ_per_mol": 25.6}, "the_broken_bond_in_PBE0-D3(BJ)": {"ligand": "thf", "distances_Å": {"Ti–O": 2.356}, "bond_order": 0.17, "relaxed_force_constant_N_per_m": 32, "ligand's_intrinsic_charge_e": 0.08, "ligand's_Bader_charge_e": 0.03, "electronic_energy_to_part_the_unrelaxed_fragments_kJ_per_mol": 73, "their_relaxation_afterwards_kJ_per_mol": {"the rest": -30, "the ligand": -2}}, "ceilings_on_the_rate": {"method": "A rough ceiling, as no path was searched: the equilibrium constant, times the rate at which the two products would rejoin if every collision of hard spheres 5 Å across did so, and at most kT/h. A barrier to rejoining, a change of spin or the need to line up makes the real rate lower, perhaps by powers of ten. It's the forward rate alone, in the high-pressure limit, so a small molecule at a reactor's pressure can be far slower, and a surface far faster. The rates aren't checked against measurements, and an error of 10 kJ/mol changes one 8-fold at 300 °C. The methods share their entropies, whose error can be tenfold too, and isn't in the spread.", "200 °C": "In every method it's at the cap that kT/h sets, 10^13.0 per s, so the energies don't limit it.", "300 °C": "In every method it's at the cap that kT/h sets, 10^13.1 per s, so the energies don't limit it.", "400 °C": "In every method it's at the cap that kT/h sets, 10^13.1 per s, so the energies don't limit it."}, "species": [{"species": "Ti(OMe)4(thf)", "name": "tetramethoxo(tetrahydrofuran)titanium", "formula": "C8H20O5Ti", "spin": "singlet", "starts_relaxed": {"by the learned potential": 56, "by DFT, until clearly higher": 3}, "in_PBE0-D3(BJ)": {"bonds_to_the_centre": [{"ligand": "OMe", "count": 2, "distances_Å": {"Ti–O": 1.82}, "bond_order": 0.89, "relaxed_force_constant_N_per_m": 319, "ligand's_intrinsic_charge_e": -0.41}, {"ligand": "OMe", "count": 1, "distances_Å": {"Ti–O": 1.831}, "bond_order": 0.86, "relaxed_force_constant_N_per_m": 298, "ligand's_intrinsic_charge_e": -0.43}, {"ligand": "OMe", "count": 1, "distances_Å": {"Ti–O": 1.798}, "bond_order": 0.99, "relaxed_force_constant_N_per_m": 335, "ligand's_intrinsic_charge_e": -0.36}, {"ligand": "thf", "count": 1, "distances_Å": {"Ti–O": 2.356}, "bond_order": 0.17, "relaxed_force_constant_N_per_m": 32, "ligand's_intrinsic_charge_e": 0.08}], "angles_degrees": {"O–Ti–O": [80, 81, 82, 99, 116, 117, 120, 179]}, "centre's_charge_e": {"intrinsic": 1.52, "Bader": 2.34}, "dipole_moment_D": 1.65, "highest_filled_level_eV": -7.2, "orbital_gap_eV": 6.61, "zero_point_energy_kJ_per_mol": 751.5, "entropy_at_298_K_J_per_mol_K": 631, "strongest_harmonic_infrared_bands_[cm⁻¹,km/mol]": [[600, 237], [1150, 595], [1162, 311], [1185, 412], [2995, 364]], "atoms_Å": "Ti 0.000 0.000 0.000; C 2.637 0.843 -1.056; O 1.260 0.645 -1.145; H 3.016 0.571 -0.065; H 2.880 1.895 -1.243; H 3.160 0.237 -1.803; C -1.886 2.319 0.469; O -1.236 1.115 0.717; H -1.810 2.603 -0.586; H -1.455 3.124 1.074; H -2.948 2.235 0.726; C -0.270 -2.940 0.344; O -0.549 -1.725 -0.274; H 0.509 -2.834 1.108; H -1.169 -3.343 0.824; H 0.075 -3.673 -0.395; C 1.047 0.080 2.797; O 1.038 -0.251 1.446; H 0.965 -0.823 3.412; H 0.212 0.745 3.043; H 1.985 0.582 3.058; C -1.346 -1.376 -3.452; C -2.663 -1.452 -2.663; C -2.669 -0.171 -1.826; O -1.345 0.362 -1.900; C -0.875 0.048 -3.210; H -1.471 -1.591 -4.513; H -0.621 -2.076 -3.039; H -2.681 -2.333 -2.024; H -3.533 -1.489 -3.320; H -2.900 -0.330 -0.776; H -3.360 0.574 -2.237; H 0.203 0.184 -3.207; H -1.331 0.748 -3.920"}}, {"species": "Ti(OMe)4", "name": "tetramethoxotitanium", "formula": "C4H12O4Ti", "spin": "singlet", "starts_relaxed": {"by the learned potential": 32, "by DFT, until clearly higher": 2}, "in_PBE0-D3(BJ)": {"bonds_to_the_centre": [{"ligand": "OMe", "count": 4, "distances_Å": {"Ti–O": 1.792}, "bond_order": 0.96, "relaxed_force_constant_N_per_m": 346, "ligand's_intrinsic_charge_e": -0.38}], "angles_degrees": {"O–Ti–O": [109, 110]}, "centre's_charge_e": {"intrinsic": 1.51, "Bader": 2.32}, "dipole_moment_D": 0.08, "highest_filled_level_eV": -7.65, "orbital_gap_eV": 7.07, "zero_point_energy_kJ_per_mol": 436.7, "entropy_at_298_K_J_per_mol_K": 522, "strongest_harmonic_infrared_bands_[cm⁻¹,km/mol]": [[644, 595], [1167, 660], [1192, 1171], [3005, 403], [3076, 275]], "atoms_Å": "Ti 0.000 0.000 0.000; C -1.435 -0.094 2.677; O -1.194 -0.239 1.314; H -0.596 0.398 3.181; H -2.335 0.509 2.838; H -1.592 -1.073 3.140; C 0.354 -2.254 -2.008; O 0.362 -1.560 -0.803; H 1.362 -2.606 -2.247; H 0.006 -1.621 -2.831; H -0.305 -3.126 -1.939; C -1.805 1.880 -1.556; O -0.682 1.138 -1.204; H -2.161 1.580 -2.547; H -1.558 2.946 -1.591; H -2.620 1.736 -0.839; C 2.861 0.397 0.924; O 1.514 0.661 0.696; H 3.149 -0.582 0.526; H 3.071 0.407 1.998; H 3.481 1.162 0.447"}}, {"species": "THF", "name": "tetrahydrofuran", "formula": "C4H8O", "smiles": "C1CCOC1", "spin": "singlet"}], "run_times": ["search over shapes, conformers and spins, with the learned potential OrbMol-v2, 3 runs (13 to 34 atoms): 16 to 652 s each on 4 vCPUs (AMD EPYC).", "PBE0-D3(BJ) relaxations and vibrations, in the DFT code (34 atoms): 736 s on 16 vCPUs (AMD EPYC).", "single points in four functionals, with PBE0's charges and bond orders, in the DFT code (34 atoms): 310 s on 16 vCPUs (AMD EPYC).", "PBE0-D3(BJ) relaxations and vibrations, in the DFT code (21 atoms): 201 s on 8 vCPUs (AMD EPYC).", "single points in four functionals, with PBE0's charges and bond orders, in the DFT code (21 atoms): 91 s on 8 vCPUs (AMD EPYC).", "PBE0-D3(BJ) relaxations and vibrations, in the DFT code (13 atoms): 22 s on 4 vCPUs (AMD EPYC).", "single points in four functionals, with PBE0's charges and bond orders, in the DFT code (13 atoms): 46 s on 4 vCPUs (AMD EPYC).", "CCSD(T) in a triple-zeta basis, and MP2 in a quadruple-zeta one, in the DFT code (34 atoms): 78 s on one H200.", "CCSD(T) in a triple-zeta basis, and MP2 in a quadruple-zeta one, in the DFT code (21 atoms): 356 s on 32 vCPUs (AMD EPYC).", "CCSD(T) in a triple-zeta basis, and MP2 in a quadruple-zeta one, in the DFT code (13 atoms): 18 s on 16 vCPUs (AMD EPYC).", "PBE0-D3(BJ) single points of the two unrelaxed fragments, in the DFT code (21 atoms): 15 s on 8 vCPUs (AMD EPYC)."]}